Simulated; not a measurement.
{"material": "ScGe on InGaP₂(110)", "family": "metallic compounds on III–V and II–VI semiconductors", "design": {"semiconductor": "InGaP2", "face": "(110)", "contact": "ScGe"}, "name": "ScGe on InGaP₂(110)", "semiconductor": "InGaP2", "semiconductor_face": "(110)", "contact": "ScGe", "contact_structure": "CrB type", "contact_space_group": "Cmcm", "spin": "none, so any magnetic order is left out", "terminating_element": null, "segregated_element": null, "method": "Periodic cells of alternating semiconductor and contact, each with two interfaces and its own orientation of the contact, which takes the strain. The learned potential PET-MAD chose each cell's endings and arrangement. Our DFT code then relaxed all but the semiconductor's middle in r²SCAN (PAW, 480 eV). A barrier joins r²SCAN's Fermi level to the bulk's HSE06 band edges through the electrostatic potential in that middle, with spin–orbit coupling in the valence edge. It and the interface energy are means of the cell's two interfaces. The interface energy is against the bulk semiconductor and the strained contact, whose strain energy is the learned potential's, at the chemical potentials given, which are in the middle of any range that is left free, and against the pure element for any added atoms. That with no reservoir has each cell at the potentials that favour it least, of those that the two crystals allow with the difference between the two mixed elements held as given. A relaxation has settled once its forces are under 0.12 eV/Å and the next step promises under 0.03 eV, or once they are under 0.35 eV/Å and two steps have gained under 0.03 eV.", "check_against_measurements": {"summary": "This method failed its comparison with measurements on such contacts. Against 47 published barriers of cleanly laid contacts on III–V crystals, nearly all pure metals and two on an antimony-covered face, it was 0.30 eV off (root mean square), and 0.19 eV too low on average. The difference between two contacts on one crystal was 0.22 eV off, which is worse than the 0.17 eV of predicting none, though the difference between two semiconductors under one metal did beat that. These compounds, the ordered alloys and interface energies are unchecked. So these values are this method's, and aren't known to be a real contact's.", "properties": {}}, "notes": ["every interface is clean and at 0 K; the search lets the outer 3 to 4 Å of each crystal mix, which for a reactive metal can take up most or all of the contact, as that may be only 11 Å thick", "the search is short and can miss the lowest arrangement, and the barriers have no image lowering or band bending", "the k-mesh is shifted to leave out the zone's centre, so states at a band's very edge aren't sampled; a negative barrier means that the Fermi level lies in the band, and its size is rough", "VASP supplied the band edges' small steps from the k-mesh to the true extrema, and the spin–orbit shift", "the two mixed elements' chemical potentials differ as the energies of formation of InP and GaP do, or as nearly as the contact allows", "InGaP₂ is an ordered crystal, which stands for the alloy with equal parts"], "caution": "Some of these results are doubtful; see the notes after them.", "electron_barrier_eV": 0.77, "hole_barrier_eV": 0.97, "hse06_band_gap_eV": 1.73, "interface_energy_J_per_m2": -0.15, "interface_energy_with_no_reservoir_J_per_m2": 0.6, "values_are": "means over the cells", "cells_without_a_result": 0, "barrier_standard_error_eV": 0.11, "barrier_standard_error_is": "from the difference between a cell's two interfaces", "chemical_potentials_against_the_elements_eV": {"In": -0.35, "Ga": -0.64, "P": -0.35, "Sc": -0.91, "Ge": -0.91}, "cells": [{"contact_face": "(110)", "contact_strains_percent": [6.2, 5.3], "area_angstrom2": 45.7, "formula": "Ga12Ge12In11P26Sc18", "electron_barrier_eV": 0.95, "hole_barrier_eV": 0.78, "interface_energy_J_per_m2": -0.53, "depth_of_the_deepest_atom_whose_bonding_differs_from_the_bulks_angstrom": 3.8, "k_mesh": [4, 4, 1], "largest_force_eV_per_angstrom": 0.09, "relaxation_settled": true, "thickest_mixed_layer_angstrom": 2.1, "contact_atoms": 30, "contact_atoms_over_3.6_angstrom_from_the_semiconductors": 17, "structure_from_the_learned_potential": {"lattice_angstrom": [[4.002, 5.714, 0.0], [-4.002, 5.714, 0.0], [1.273, 0.401, 37.68]], "species": ["Ge", "Ge", "Ge", "Ge", "Sc", "Sc", "Sc", "Sc", "P", "P", "P", "P", "Ga", "Ga", "In", "In", "P", "P", "Ga", "P", "Ga", "P", "P", "In", "P", "In", "Ga", "P", "Ga", "P", "P", "In", "P", "In", "Ga", "P", "Ga", "P", "P", "In", "P", "In", "Ga", "P", "Ga", "P", "P", "P", "In", "In", "Ga", "P", "Sc", "Ga", "Sc", "P", "P", "In", "P", "Sc", "Sc", "Sc", "Sc", "Ge", "Ge", "Ge", "Ge", "Sc", "Sc", "Sc", "Sc", "Ge", "Ge", "Ge", "Ge", "Sc", "Sc", "Sc", "Sc"], "cartesian_positions_angstrom": [[0.001, 3.158, -15.089], [-0.002, 8.87, -15.087], [-1.992, 7.164, -14.27], [2.009, 7.164, -14.269], [2.003, 4.413, -13.463], [-1.997, 4.413, -13.464], [0.005, 1.65, -12.201], [0.004, 7.365, -12.201], [0.004, 10.088, -11.857], [0.003, 4.373, -11.856], [-1.994, 7.044, -10.193], [2.008, 7.044, -10.193], [0.007, 11.296, -9.859], [0.007, 5.582, -9.859], [-1.998, 8.494, -8.097], [2.004, 8.494, -8.097], [0.004, 10.051, -7.918], [0.004, 4.337, -7.918], [4.002, 5.714, -6.003], [-2.001, 7.021, -6.003], [0.0, 5.714, -6.003], [2.001, 7.021, -6.003], [0.0, 10.119, -4.002], [2.001, 2.857, -4.002], [0.0, 4.406, -4.002], [-2.001, 2.857, -4.002], [4.002, 5.714, -2.001], [-2.001, 7.021, -2.001], [0.0, 5.714, -2.001], [2.001, 7.021, -2.001], [0.0, 10.119, 0.0], [2.001, 2.857, 0.0], [0.0, 4.406, 0.0], [-2.001, 2.857, 0.0], [4.002, 5.714, 2.001], [-2.001, 7.021, 2.001], [0.0, 5.714, 2.001], [2.001, 7.021, 2.001], [0.0, 10.119, 4.002], [2.001, 2.857, 4.002], [0.0, 4.406, 4.002], [-2.001, 2.857, 4.002], [4.002, 5.714, 6.003], [-2.001, 7.021, 6.003], [0.0, 5.714, 6.003], [2.001, 7.021, 6.003], [0.009, 4.437, 7.956], [0.024, 10.094, 8.012], [2.044, 8.535, 8.002], [-1.978, 8.436, 8.188], [-1.206, 5.849, 9.39], [2.807, 7.287, 10.171], [-0.558, 10.37, 10.516], [0.597, 6.723, 11.022], [-2.4, 7.526, 11.092], [1.274, 4.683, 12.165], [-2.62, 5.166, 12.157], [-0.953, 3.043, 12.301], [-0.511, 8.335, 12.618], [3.262, 6.004, 13.632], [-0.67, 6.021, 13.678], [1.382, 3.256, 14.475], [1.149, 9.074, 14.539], [-2.74, 6.354, 15.559], [1.3, 6.37, 15.577], [-0.702, 4.427, 16.092], [-0.758, 10.188, 16.154], [-0.718, 1.813, 17.133], [-0.734, 7.512, 17.135], [1.26, 4.784, 18.127], [-2.71, 4.78, 18.111], [1.268, 2.099, 19.085], [1.273, 7.814, 19.075], [-0.728, 5.986, 19.743], [3.283, 5.983, 19.738], [-0.73, 3.274, 20.682], [-0.725, 8.988, 20.676], [1.28, 6.301, 21.703], [-2.724, 6.301, 21.706]]}, "structure_relaxed_in_r2scan": {"lattice_angstrom": [[4.002, 5.714, 0.0], [-4.002, 5.714, 0.0], [1.266, 0.474, 37.704]], "species": ["Ge", "Ge", "Ge", "Ge", "Sc", "Sc", "Sc", "Sc", "P", "P", "P", "P", "Ga", "Ga", "In", "In", "P", "P", "Ga", "P", "Ga", "P", "P", "In", "P", "In", "Ga", "P", "Ga", "P", "P", "In", "P", "In", "Ga", "P", "Ga", "P", "P", "In", "P", "In", "Ga", "P", "Ga", "P", "P", "P", "In", "In", "Ga", "P", "Sc", "Ga", "Sc", "P", "P", "In", "P", "Sc", "Sc", "Sc", "Sc", "Ge", "Ge", "Ge", "Ge", "Sc", "Sc", "Sc", "Sc", "Ge", "Ge", "Ge", "Ge", "Sc", "Sc", "Sc", "Sc"], "cartesian_positions_angstrom": [[0.002, 3.12, -15.1], [0.002, 8.835, -15.101], [-1.996, 7.188, -14.267], [2.004, 7.192, -14.268], [2.003, 4.403, -13.482], [-1.998, 4.405, -13.482], [0.004, 1.703, -12.179], [0.002, 7.416, -12.181], [0.002, 10.122, -11.87], [0.003, 4.408, -11.87], [-1.999, 7.034, -10.186], [2.004, 7.034, -10.186], [0.002, 11.306, -9.854], [0.003, 5.593, -9.855], [-2.0, 8.49, -8.099], [2.003, 8.491, -8.099], [0.002, 10.05, -7.915], [0.002, 4.337, -7.915], [4.002, 5.714, -6.003], [-2.001, 7.021, -6.003], [0.0, 5.714, -6.003], [2.001, 7.021, -6.003], [0.0, 10.119, -4.002], [2.001, 2.857, -4.002], [0.0, 4.406, -4.002], [-2.001, 2.857, -4.002], [4.002, 5.714, -2.001], [-2.001, 7.021, -2.001], [0.0, 5.714, -2.001], [2.001, 7.021, -2.001], [0.0, 10.119, 0.0], [2.001, 2.857, 0.0], [0.0, 4.406, 0.0], [-2.001, 2.857, 0.0], [4.002, 5.714, 2.001], [-2.001, 7.021, 2.001], [0.0, 5.714, 2.001], [2.001, 7.021, 2.001], [0.0, 10.119, 4.002], [2.001, 2.857, 4.002], [0.0, 4.406, 4.002], [-2.001, 2.857, 4.002], [4.002, 5.714, 6.003], [-2.001, 7.021, 6.003], [0.0, 5.714, 6.003], [2.001, 7.021, 6.003], [0.036, 4.425, 7.935], [0.045, 10.096, 7.993], [2.072, 8.538, 7.99], [-1.955, 8.439, 8.21], [-1.195, 5.81, 9.386], [2.751, 7.272, 10.18], [-0.557, 10.329, 10.479], [0.594, 6.71, 11.067], [-2.399, 7.448, 11.087], [1.307, 4.666, 12.164], [-2.646, 5.101, 12.226], [-0.914, 3.027, 12.313], [-0.521, 8.323, 12.581], [3.243, 5.983, 13.629], [-0.66, 5.996, 13.665], [1.372, 3.263, 14.468], [1.138, 9.093, 14.525], [-2.742, 6.326, 15.553], [1.309, 6.32, 15.554], [-0.733, 4.469, 16.134], [-0.765, 10.221, 16.178], [-0.724, 1.794, 17.14], [-0.731, 7.491, 17.129], [1.26, 4.832, 18.144], [-2.729, 4.831, 18.131], [1.281, 2.086, 19.064], [1.273, 7.803, 19.059], [-0.74, 6.017, 19.773], [3.265, 6.02, 19.779], [-0.729, 3.255, 20.685], [-0.729, 8.972, 20.684], [1.266, 6.36, 21.726], [-2.736, 6.36, 21.728]]}}, {"contact_face": "(010)", "contact_strains_percent": [1.1, -0.3], "area_angstrom2": 91.5, "formula": "Ga24Ge28In23P52Sc33", "electron_barrier_eV": 0.69, "hole_barrier_eV": 1.04, "interface_energy_J_per_m2": 0.13, "rough_electron_barriers_at_the_semiconductors_upper_and_lower_faces_from_the_field_in_its_middle_eV": [0.44, 0.94], "k_mesh": [4, 2, 1], "largest_force_eV_per_angstrom": 0.074, "relaxation_settled": true, "thickest_mixed_layer_angstrom": 0.1, "contact_atoms": 61, "contact_atoms_over_3.6_angstrom_from_the_semiconductors": 37, "structure_from_the_learned_potential": {"lattice_angstrom": [[8.004, 0.0, 0.0], [0.0, 11.427, 0.0], [1.974, -2.167, 37.848]], "species": ["Ge", "Ge", "Ge", "Ge", "Ge", "Ge", "Sc", "Sc", "Sc", "Sc", "Sc", "Sc", "Sc", "Sc", "Ge", "Ge", "Ge", "Ge", "Sc", "Sc", "Sc", "Sc", "P", "P", "P", "P", "P", "P", "P", "P", "Ga", "Ga", "Ga", "Ga", "In", "In", "In", "In", "P", "P", "P", "P", "Ga", "P", "Ga", "P", "Ga", "P", "Ga", "P", "P", "In", "P", "In", "P", "In", "P", "In", "Ga", "P", "Ga", "P", "Ga", "P", "Ga", "P", "P", "In", "P", "In", "P", "In", "P", "In", "Ga", "P", "Ga", "P", "Ga", "P", "Ga", "P", "P", "In", "P", "In", "P", "In", "P", "In", "Ga", "P", "Ga", "P", "Ga", "P", "Ga", "P", "P", "P", "P", "P", "In", "In", "In", "In", "Ga", "Ga", "Ga", "Ga", "P", "P", "P", "P", "P", "P", "P", "P", "Sc", "In", "In", "In", "Sc", "Sc", "Sc", "Sc", "Sc", "Sc", "Sc", "Sc", "Ge", "Ge", "Ge", "Ge", "Ge", "Ge", "Ge", "Ge", "Ge", "Ge", "Ge", "Ge", "Sc", "Sc", "Sc", "Sc", "Sc", "Sc", "Sc", "Sc", "Sc", "Sc", "Sc", "Sc", "Ge", "Ge", "Ge", "Ge", "Ge", "Ge"], "cartesian_positions_angstrom": [[6.004, 10.216, -16.063], [2.002, 10.216, -16.063], [6.004, 6.371, -15.706], [2.004, 2.656, -15.711], [2.004, 6.37, -15.709], [6.004, 2.654, -15.708], [4.003, 0.711, -15.579], [8.007, 0.71, -15.578], [8.007, 8.308, -15.503], [4.005, 8.307, -15.504], [8.007, 4.508, -15.157], [4.005, 4.508, -15.157], [6.001, 10.194, -13.287], [1.999, 10.194, -13.288], [8.004, 0.7, -12.986], [4.002, 0.699, -12.987], [8.006, 8.263, -12.846], [4.004, 8.263, -12.846], [6.004, 6.327, -12.654], [2.002, 6.327, -12.654], [2.003, 2.61, -12.531], [6.005, 2.61, -12.531], [4.003, 4.478, -12.368], [8.005, 4.478, -12.368], [7.998, 10.242, -11.596], [3.996, 10.242, -11.596], [6.007, 6.993, -10.174], [2.005, 6.993, -10.174], [2.01, 1.45, -10.088], [6.012, 1.45, -10.088], [8.006, 5.672, -10.021], [4.004, 5.672, -10.021], [0.01, 11.601, -9.686], [4.012, 11.601, -9.686], [6.009, 8.519, -8.084], [2.007, 8.519, -8.084], [2.005, 2.874, -8.017], [6.007, 2.874, -8.017], [0.004, 4.4, -7.995], [4.006, 4.4, -7.995], [8.01, 10.073, -7.918], [4.008, 10.073, -7.918], [8.004, 0.0, -6.003], [6.003, 7.021, -6.003], [8.004, 5.714, -6.003], [6.003, 1.308, -6.003], [4.002, 0.0, -6.003], [2.001, 7.021, -6.003], [4.002, 5.714, -6.003], [2.001, 1.308, -6.003], [8.004, 10.119, -4.002], [6.003, 8.57, -4.002], [8.004, 4.406, -4.002], [6.003, 2.857, -4.002], [4.002, 10.119, -4.002], [2.001, 8.57, -4.002], [4.002, 4.406, -4.002], [2.001, 2.857, -4.002], [8.004, 0.0, -2.001], [6.003, 7.021, -2.001], [8.004, 5.714, -2.001], [6.003, 1.308, -2.001], [4.002, 0.0, -2.001], [2.001, 7.021, -2.001], [4.002, 5.714, -2.001], [2.001, 1.308, -2.001], [8.004, 10.119, 0.0], [6.003, 8.57, 0.0], [8.004, 4.406, 0.0], [6.003, 2.857, 0.0], [4.002, 10.119, 0.0], [2.001, 8.57, 0.0], [4.002, 4.406, 0.0], [2.001, 2.857, 0.0], [8.004, 0.0, 2.001], [6.003, 7.021, 2.001], [8.004, 5.714, 2.001], [6.003, 1.308, 2.001], [4.002, 0.0, 2.001], [2.001, 7.021, 2.001], [4.002, 5.714, 2.001], [2.001, 1.308, 2.001], [8.004, 10.119, 4.002], [6.003, 8.57, 4.002], [8.004, 4.406, 4.002], [6.003, 2.857, 4.002], [4.002, 10.119, 4.002], [2.001, 8.57, 4.002], [4.002, 4.406, 4.002], [2.001, 2.857, 4.002], [8.004, 0.0, 6.003], [6.003, 7.021, 6.003], [8.004, 5.714, 6.003], [6.003, 1.308, 6.003], [4.002, 0.0, 6.003], [2.001, 7.021, 6.003], [4.002, 5.714, 6.003], [2.001, 1.308, 6.003], [7.99, 4.391, 7.976], [4.013, 4.403, 7.975], [0.002, 10.118, 8.02], [4.0, 10.07, 7.978], [6.018, 8.576, 7.984], [1.983, 8.568, 7.996], [2.005, 2.868, 8.012], [5.999, 2.825, 8.029], [7.974, 5.66, 9.944], [3.996, 5.731, 9.908], [7.984, 11.474, 9.976], [4.008, 11.406, 9.911], [2.009, 1.296, 9.969], [5.972, 1.317, 10.028], [6.002, 7.087, 10.087], [1.969, 7.058, 10.1], [7.946, 4.241, 11.949], [4.029, 4.332, 11.924], [-0.006, 10.533, 12.147], [3.983, 10.465, 12.109], [5.958, 2.555, 12.269], [1.968, 8.895, 12.285], [6.013, 8.944, 12.293], [2.646, 1.93, 12.355], [1.958, 5.834, 12.407], [6.021, 5.953, 12.425], [0.004, 11.779, 14.549], [3.98, 11.786, 14.52], [3.99, 4.192, 14.662], [-0.024, 4.188, 14.647], [3.983, 8.05, 14.568], [-0.011, 8.035, 14.577], [5.994, 2.239, 14.99], [1.968, 2.306, 15.18], [1.986, 6.069, 15.124], [5.986, 6.095, 15.139], [1.987, 9.97, 15.209], [5.99, 9.96, 15.211], [1.974, 4.232, 17.011], [5.982, 4.223, 16.96], [1.983, 8.023, 16.864], [5.983, 8.023, 16.868], [1.977, 0.43, 17.002], [5.986, 0.432, 16.958], [-0.022, 6.116, 17.389], [3.984, 6.116, 17.388], [-0.019, 9.934, 17.357], [3.987, 9.937, 17.356], [-0.042, 2.319, 17.452], [3.993, 2.316, 17.422], [1.979, 4.208, 19.778], [5.981, 4.207, 19.759], [1.98, 8.033, 19.591], [5.981, 8.034, 19.594], [1.98, 0.47, 19.769], [5.981, 0.47, 19.752], [-0.022, 6.121, 20.122], [3.981, 6.12, 20.122], [-0.022, 9.967, 20.079], [3.981, 9.966, 20.077], [-0.023, 2.337, 20.302], [3.981, 2.338, 20.294]]}, "structure_relaxed_in_r2scan": {"lattice_angstrom": [[8.004, 0.0, 0.0], [0.0, 11.427, 0.0], [1.983, -2.18, 37.855]], "species": ["Ge", "Ge", "Ge", "Ge", "Ge", "Ge", "Sc", "Sc", "Sc", "Sc", "Sc", "Sc", "Sc", "Sc", "Ge", "Ge", "Ge", "Ge", "Sc", "Sc", "Sc", "Sc", "P", "P", "P", "P", "P", "P", "P", "P", "Ga", "Ga", "Ga", "Ga", "In", "In", "In", "In", "P", "P", "P", "P", "Ga", "P", "Ga", "P", "Ga", "P", "Ga", "P", "P", "In", "P", "In", "P", "In", "P", "In", "Ga", "P", "Ga", "P", "Ga", "P", "Ga", "P", "P", "In", "P", "In", "P", "In", "P", "In", "Ga", "P", "Ga", "P", "Ga", "P", "Ga", "P", "P", "In", "P", "In", "P", "In", "P", "In", "Ga", "P", "Ga", "P", "Ga", "P", "Ga", "P", "P", "P", "P", "P", "In", "In", "In", "In", "Ga", "Ga", "Ga", "Ga", "P", "P", "P", "P", "P", "P", "P", "P", "Sc", "In", "In", "In", "Sc", "Sc", "Sc", "Sc", "Sc", "Sc", "Sc", "Sc", "Ge", "Ge", "Ge", "Ge", "Ge", "Ge", "Ge", "Ge", "Ge", "Ge", "Ge", "Ge", "Sc", "Sc", "Sc", "Sc", "Sc", "Sc", "Sc", "Sc", "Sc", "Sc", "Sc", "Sc", "Ge", "Ge", "Ge", "Ge", "Ge", "Ge"], "cartesian_positions_angstrom": [[6.002, 10.225, -16.066], [2.003, 10.226, -16.066], [6.003, 6.391, -15.729], [2.002, 2.651, -15.749], [2.002, 6.388, -15.733], [6.003, 2.65, -15.742], [4.002, 0.716, -15.586], [8.004, 0.713, -15.585], [8.005, 8.326, -15.519], [4.001, 8.322, -15.52], [8.004, 4.519, -15.185], [4.002, 4.52, -15.185], [6.002, 10.208, -13.324], [1.999, 10.208, -13.325], [8.003, 0.691, -12.983], [4.0, 0.691, -12.984], [8.003, 8.292, -12.868], [4.0, 8.293, -12.869], [6.002, 6.348, -12.668], [2.0, 6.347, -12.667], [2.0, 2.594, -12.512], [6.002, 2.594, -12.513], [4.001, 4.478, -12.394], [8.003, 4.478, -12.395], [8.003, 10.238, -11.612], [4.001, 10.239, -11.612], [6.002, 6.979, -10.172], [2.001, 6.979, -10.171], [2.003, 1.441, -10.072], [6.005, 1.442, -10.072], [8.003, 5.668, -10.016], [4.001, 5.668, -10.015], [0.002, 11.601, -9.685], [4.004, 11.601, -9.685], [6.005, 8.512, -8.089], [2.002, 8.512, -8.089], [2.002, 2.874, -8.015], [6.004, 2.873, -8.015], [0.001, 4.399, -7.995], [4.003, 4.398, -7.994], [8.006, 10.065, -7.913], [4.004, 10.065, -7.913], [8.004, 0.0, -6.003], [6.003, 7.021, -6.003], [8.004, 5.714, -6.003], [6.003, 1.308, -6.003], [4.002, 0.0, -6.003], [2.001, 7.021, -6.003], [4.002, 5.714, -6.003], [2.001, 1.308, -6.003], [8.004, 10.119, -4.002], [6.003, 8.57, -4.002], [8.004, 4.406, -4.002], [6.003, 2.857, -4.002], [4.002, 10.119, -4.002], [2.001, 8.57, -4.002], [4.002, 4.406, -4.002], [2.001, 2.857, -4.002], [8.004, 0.0, -2.001], [6.003, 7.021, -2.001], [8.004, 5.714, -2.001], [6.003, 1.308, -2.001], [4.002, 0.0, -2.001], [2.001, 7.021, -2.001], [4.002, 5.714, -2.001], [2.001, 1.308, -2.001], [8.004, 10.119, 0.0], [6.003, 8.57, 0.0], [8.004, 4.406, 0.0], [6.003, 2.857, 0.0], [4.002, 10.119, 0.0], [2.001, 8.57, 0.0], [4.002, 4.406, 0.0], [2.001, 2.857, 0.0], [8.004, 0.0, 2.001], [6.003, 7.021, 2.001], [8.004, 5.714, 2.001], [6.003, 1.308, 2.001], [4.002, 0.0, 2.001], [2.001, 7.021, 2.001], [4.002, 5.714, 2.001], [2.001, 1.308, 2.001], [8.004, 10.119, 4.002], [6.003, 8.57, 4.002], [8.004, 4.406, 4.002], [6.003, 2.857, 4.002], [4.002, 10.119, 4.002], [2.001, 8.57, 4.002], [4.002, 4.406, 4.002], [2.001, 2.857, 4.002], [8.004, 0.0, 6.003], [6.003, 7.021, 6.003], [8.004, 5.714, 6.003], [6.003, 1.308, 6.003], [4.002, 0.0, 6.003], [2.001, 7.021, 6.003], [4.002, 5.714, 6.003], [2.001, 1.308, 6.003], [7.992, 4.376, 7.964], [4.012, 4.401, 7.972], [0.004, 10.133, 8.022], [3.993, 10.077, 7.984], [6.02, 8.586, 7.989], [1.978, 8.569, 8.0], [2.011, 2.86, 8.036], [5.992, 2.826, 8.037], [7.963, 5.648, 9.934], [4.006, 5.746, 9.904], [7.976, 11.488, 9.997], [3.99, 11.394, 9.946], [2.005, 1.312, 10.025], [5.956, 1.313, 10.036], [6.007, 7.092, 10.072], [1.968, 7.044, 10.076], [7.932, 4.237, 11.931], [4.044, 4.378, 11.919], [-0.01, 10.558, 12.158], [3.968, 10.429, 12.137], [5.943, 2.565, 12.293], [1.933, 8.848, 12.276], [6.034, 8.925, 12.283], [2.75, 2.009, 12.374], [1.943, 5.839, 12.372], [6.037, 5.977, 12.422], [-0.009, 11.771, 14.564], [3.998, 11.795, 14.529], [3.989, 4.214, 14.641], [-0.015, 4.221, 14.633], [3.991, 8.073, 14.538], [-0.016, 8.051, 14.555], [6.004, 2.278, 15.024], [1.963, 2.3, 15.158], [1.989, 6.077, 15.129], [5.984, 6.1, 15.143], [1.989, 9.968, 15.17], [5.994, 9.97, 15.189], [1.975, 4.232, 16.986], [5.98, 4.188, 16.939], [1.985, 8.029, 16.846], [5.975, 8.034, 16.863], [1.979, 0.406, 16.973], [5.989, 0.433, 16.937], [-0.028, 6.101, 17.382], [3.982, 6.104, 17.377], [-0.021, 9.943, 17.374], [3.986, 9.959, 17.362], [-0.018, 2.311, 17.433], [3.97, 2.306, 17.4], [1.982, 4.199, 19.764], [5.983, 4.188, 19.741], [1.985, 8.041, 19.577], [5.984, 8.041, 19.585], [1.981, 0.484, 19.744], [5.983, 0.487, 19.727], [-0.021, 6.116, 20.094], [3.985, 6.116, 20.094], [-0.02, 9.972, 20.074], [3.984, 9.976, 20.072], [-0.017, 2.34, 20.29], [3.978, 2.34, 20.276]]}}, {"contact_face": "(010)", "contact_strains_percent": [6.2, -5.1], "area_angstrom2": 91.5, "formula": "Ga26Ge38In28P56Sc44", "electron_barrier_eV": 0.65, "hole_barrier_eV": 1.08, "interface_energy_J_per_m2": -0.04, "rough_electron_barriers_at_the_semiconductors_upper_and_lower_faces_from_the_field_in_its_middle_eV": [0.45, 0.86], "k_mesh": [4, 2, 1], "largest_force_eV_per_angstrom": 0.065, "relaxation_settled": true, "thickest_mixed_layer_angstrom": 0.3, "contact_atoms": 82, "contact_atoms_over_3.6_angstrom_from_the_semiconductors": 58, "structure_from_the_learned_potential": {"lattice_angstrom": [[8.004, 0.0, 0.0], [0.0, 11.427, 0.0], [-3.094, 4.038, 44.923]], "species": ["Ge", "Ge", "Ge", "Ge", "Ge", "Ge", "Sc", "Sc", "Sc", "Sc", "Sc", "Sc", "Sc", "Sc", "P", "Sc", "Sc", "P", "P", "Ge", "Sc", "Ge", "Sc", "P", "Ga", "Ga", "In", "In", "In", "In", "P", "P", "P", "P", "P", "P", "P", "P", "Ga", "Ga", "Ga", "Ga", "In", "In", "In", "In", "P", "P", "P", "P", "Ga", "P", "Ga", "P", "Ga", "P", "Ga", "P", "P", "In", "P", "In", "P", "In", "P", "In", "Ga", "P", "Ga", "P", "Ga", "P", "Ga", "P", "P", "In", "P", "In", "P", "In", "P", "In", "Ga", "P", "Ga", "P", "Ga", "P", "Ga", "P", "P", "In", "P", "In", "P", "In", "P", "In", "Ga", "P", "Ga", "P", "Ga", "P", "Ga", "P", "P", "P", "P", "P", "In", "In", "In", "In", "Ga", "Ga", "Ga", "Ga", "P", "P", "P", "P", "P", "P", "P", "P", "In", "In", "In", "In", "Sc", "Sc", "Sc", "Sc", "Sc", "Sc", "Sc", "Sc", "Ge", "Ge", "Ge", "Ge", "Ge", "Ge", "Ge", "Ge", "Ge", "Ge", "Ge", "Ge", "Sc", "Sc", "Sc", "Sc", "Sc", "Sc", "Sc", "Sc", "Sc", "Sc", "Sc", "Sc", "Ge", "Ge", "Ge", "Ge", "Ge", "Ge", "Ge", "Ge", "Ge", "Ge", "Ge", "Ge", "Sc", "Sc", "Sc", "Sc", "Sc", "Sc", "Sc", "Sc", "Sc", "Sc", "Sc", "Sc", "Ge", "Ge", "Ge", "Ge", "Ge", "Ge"], "cartesian_positions_angstrom": [[3.971, 7.554, -17.896], [7.995, 7.55, -17.893], [7.962, 11.379, -17.752], [4.021, 11.382, -17.705], [3.998, 3.724, -17.72], [7.991, 3.73, -17.729], [1.969, 9.484, -17.461], [5.969, 9.457, -17.411], [5.975, 5.655, -17.408], [1.973, 5.64, -17.398], [1.973, 1.826, -17.294], [5.981, 1.852, -17.246], [3.96, 7.697, -15.153], [0.092, 7.698, -15.157], [2.023, 9.493, -14.922], [4.024, 3.689, -14.859], [8.046, 3.698, -14.867], [6.03, 9.392, -14.846], [2.031, 5.617, -14.841], [6.033, 5.707, -14.748], [4.094, 11.254, -14.66], [2.027, 1.74, -14.6], [7.967, 11.253, -14.657], [6.03, 1.799, -14.533], [3.954, 6.152, -13.062], [0.122, 6.151, -13.065], [1.987, 8.55, -12.22], [2.023, 2.592, -12.136], [6.028, 2.761, -12.079], [5.996, 8.894, -12.064], [3.916, 10.299, -12.066], [0.076, 10.305, -12.063], [0.082, 4.232, -11.776], [3.966, 4.229, -11.779], [6.016, 7.037, -10.172], [2.014, 7.033, -10.053], [6.008, 1.256, -10.048], [2.008, 1.283, -9.988], [3.985, 11.386, -9.992], [0.026, 11.389, -9.989], [4.008, 5.728, -9.889], [8.023, 5.728, -9.887], [6.008, 8.531, -8.055], [6.007, 2.821, -8.041], [2.007, 8.566, -8.017], [2.005, 2.864, -8.017], [4.018, 10.101, -7.994], [8.0, 10.101, -7.995], [4.023, 4.393, -7.954], [7.992, 4.393, -7.953], [8.004, 0.0, -6.003], [6.003, 7.021, -6.003], [8.004, 5.714, -6.003], [6.003, 1.308, -6.003], [4.002, 0.0, -6.003], [2.001, 7.021, -6.003], [4.002, 5.714, -6.003], [2.001, 1.308, -6.003], [8.004, 10.119, -4.002], [6.003, 8.57, -4.002], [8.004, 4.406, -4.002], [6.003, 2.857, -4.002], [4.002, 10.119, -4.002], [2.001, 8.57, -4.002], [4.002, 4.406, -4.002], [2.001, 2.857, -4.002], [8.004, 0.0, -2.001], [6.003, 7.021, -2.001], [8.004, 5.714, -2.001], [6.003, 1.308, -2.001], [4.002, 0.0, -2.001], [2.001, 7.021, -2.001], [4.002, 5.714, -2.001], [2.001, 1.308, -2.001], [8.004, 10.119, 0.0], [6.003, 8.57, 0.0], [8.004, 4.406, 0.0], [6.003, 2.857, 0.0], [4.002, 10.119, 0.0], [2.001, 8.57, 0.0], [4.002, 4.406, 0.0], [2.001, 2.857, 0.0], [8.004, 0.0, 2.001], [6.003, 7.021, 2.001], [8.004, 5.714, 2.001], [6.003, 1.308, 2.001], [4.002, 0.0, 2.001], [2.001, 7.021, 2.001], [4.002, 5.714, 2.001], [2.001, 1.308, 2.001], [8.004, 10.119, 4.002], [6.003, 8.57, 4.002], [8.004, 4.406, 4.002], [6.003, 2.857, 4.002], [4.002, 10.119, 4.002], [2.001, 8.57, 4.002], [4.002, 4.406, 4.002], [2.001, 2.857, 4.002], [8.004, 0.0, 6.003], [6.003, 7.021, 6.003], [8.004, 5.714, 6.003], [6.003, 1.308, 6.003], [4.002, 0.0, 6.003], [2.001, 7.021, 6.003], [4.002, 5.714, 6.003], [2.001, 1.308, 6.003], [8.002, 10.102, 7.961], [4.0, 10.102, 7.961], [3.985, 4.376, 7.989], [7.987, 4.376, 7.989], [5.99, 2.849, 7.997], [1.988, 2.849, 7.997], [5.996, 8.561, 8.031], [1.994, 8.561, 8.031], [0.047, 11.421, 9.895], [4.049, 11.421, 9.895], [3.985, 5.685, 9.945], [7.987, 5.685, 9.946], [5.984, 7.001, 10.016], [1.982, 7.001, 10.016], [6.047, 1.36, 10.085], [2.045, 1.36, 10.085], [0.028, 10.054, 11.888], [4.03, 10.054, 11.888], [4.058, 4.752, 12.128], [0.056, 4.752, 12.128], [6.059, 3.162, 12.351], [2.057, 3.162, 12.351], [5.169, 7.686, 12.354], [1.167, 7.686, 12.354], [6.048, 11.568, 12.393], [2.046, 11.568, 12.393], [0.173, 9.733, 14.582], [4.175, 9.733, 14.581], [4.221, 5.838, 14.59], [0.22, 5.838, 14.59], [0.175, 2.099, 14.659], [4.177, 2.099, 14.658], [6.271, 7.786, 15.068], [2.269, 7.786, 15.069], [2.152, 11.614, 15.118], [6.153, 11.614, 15.118], [6.213, 3.972, 15.301], [2.211, 3.972, 15.302], [0.373, 7.802, 16.951], [4.375, 7.802, 16.949], [4.366, 11.587, 16.97], [0.364, 11.587, 16.971], [4.347, 3.985, 17.021], [0.346, 3.985, 17.023], [2.36, 9.699, 17.416], [6.363, 9.699, 17.414], [2.352, 5.924, 17.46], [6.354, 5.924, 17.458], [6.346, 2.034, 17.459], [2.344, 2.034, 17.461], [0.415, 3.983, 19.755], [0.424, 11.589, 19.724], [0.423, 7.786, 19.722], [4.417, 3.983, 19.752], [4.426, 11.588, 19.722], [4.425, 7.786, 19.719], [6.409, 2.074, 20.204], [6.414, 9.685, 20.182], [6.408, 5.887, 20.207], [2.408, 2.075, 20.209], [2.413, 9.685, 20.185], [2.406, 5.886, 20.213], [0.598, 2.074, 22.044], [0.6, 9.683, 22.036], [0.599, 5.887, 22.062], [4.597, 2.072, 22.037], [4.6, 9.684, 22.036], [4.597, 5.889, 22.052], [6.589, 11.588, 22.492], [6.591, 7.786, 22.521], [6.587, 3.984, 22.519], [2.584, 11.589, 22.497], [2.587, 7.785, 22.527], [2.586, 3.984, 22.53], [0.679, 2.115, 24.79], [0.679, 9.65, 24.795], [0.665, 5.876, 24.836], [4.676, 2.094, 24.781], [4.674, 9.656, 24.796], [4.673, 5.892, 24.819], [6.669, 11.593, 25.21], [6.653, 7.763, 25.285], [6.633, 4.003, 25.261], [2.656, 11.597, 25.215], [2.65, 7.758, 25.297], [2.661, 4.005, 25.3]]}, "structure_relaxed_in_r2scan": {"lattice_angstrom": [[8.004, 0.0, 0.0], [0.0, 11.427, 0.0], [-3.154, 4.026, 44.937]], "species": ["Ge", "Ge", "Ge", "Ge", "Ge", "Ge", "Sc", "Sc", "Sc", "Sc", "Sc", "Sc", "Sc", "Sc", "P", "Sc", "Sc", "P", "P", "Ge", "Sc", "Ge", "Sc", "P", "Ga", "Ga", "In", "In", "In", "In", "P", "P", "P", "P", "P", "P", "P", "P", "Ga", "Ga", "Ga", "Ga", "In", "In", "In", "In", "P", "P", "P", "P", "Ga", "P", "Ga", "P", "Ga", "P", "Ga", "P", "P", "In", "P", "In", "P", "In", "P", "In", "Ga", "P", "Ga", "P", "Ga", "P", "Ga", "P", "P", "In", "P", "In", "P", "In", "P", "In", "Ga", "P", "Ga", "P", "Ga", "P", "Ga", "P", "P", "In", "P", "In", "P", "In", "P", "In", "Ga", "P", "Ga", "P", "Ga", "P", "Ga", "P", "P", "P", "P", "P", "In", "In", "In", "In", "Ga", "Ga", "Ga", "Ga", "P", "P", "P", "P", "P", "P", "P", "P", "In", "In", "In", "In", "Sc", "Sc", "Sc", "Sc", "Sc", "Sc", "Sc", "Sc", "Ge", "Ge", "Ge", "Ge", "Ge", "Ge", "Ge", "Ge", "Ge", "Ge", "Ge", "Ge", "Sc", "Sc", "Sc", "Sc", "Sc", "Sc", "Sc", "Sc", "Sc", "Sc", "Sc", "Sc", "Ge", "Ge", "Ge", "Ge", "Ge", "Ge", "Ge", "Ge", "Ge", "Ge", "Ge", "Ge", "Sc", "Sc", "Sc", "Sc", "Sc", "Sc", "Sc", "Sc", "Sc", "Sc", "Sc", "Sc", "Ge", "Ge", "Ge", "Ge", "Ge", "Ge"], "cartesian_positions_angstrom": [[3.953, 7.558, -17.884], [7.993, 7.552, -17.867], [7.95, 11.399, -17.75], [3.998, 11.398, -17.71], [3.985, 3.751, -17.711], [7.977, 3.753, -17.716], [1.958, 9.494, -17.486], [5.962, 9.467, -17.442], [5.961, 5.681, -17.42], [1.959, 5.659, -17.394], [1.963, 1.846, -17.322], [5.963, 1.866, -17.268], [3.935, 7.737, -15.147], [0.09, 7.741, -15.141], [2.011, 9.532, -14.935], [4.024, 3.707, -14.879], [8.023, 3.704, -14.885], [6.014, 9.441, -14.883], [2.018, 5.649, -14.82], [6.02, 5.728, -14.742], [4.066, 11.277, -14.627], [2.016, 1.762, -14.618], [7.971, 11.278, -14.613], [6.019, 1.802, -14.546], [3.94, 6.143, -13.082], [0.098, 6.143, -13.08], [2.006, 8.533, -12.212], [2.013, 2.607, -12.126], [6.018, 2.749, -12.09], [6.009, 8.844, -12.098], [3.928, 10.277, -12.057], [0.087, 10.279, -12.053], [0.059, 4.224, -11.787], [3.97, 4.223, -11.789], [6.013, 7.027, -10.15], [2.011, 7.013, -10.055], [6.009, 1.243, -10.046], [2.008, 1.268, -9.985], [3.99, 11.373, -9.994], [0.024, 11.376, -9.992], [4.01, 5.711, -9.889], [8.015, 5.711, -9.886], [6.008, 8.529, -8.064], [6.006, 2.815, -8.051], [2.006, 8.556, -8.034], [2.005, 2.857, -8.025], [4.014, 10.094, -7.985], [8.001, 10.094, -7.985], [4.02, 4.382, -7.946], [7.993, 4.381, -7.945], [8.004, 0.0, -6.003], [6.003, 7.021, -6.003], [8.004, 5.714, -6.003], [6.003, 1.308, -6.003], [4.002, 0.0, -6.003], [2.001, 7.021, -6.003], [4.002, 5.714, -6.003], [2.001, 1.308, -6.003], [8.004, 10.119, -4.002], [6.003, 8.57, -4.002], [8.004, 4.406, -4.002], [6.003, 2.857, -4.002], [4.002, 10.119, -4.002], [2.001, 8.57, -4.002], [4.002, 4.406, -4.002], [2.001, 2.857, -4.002], [8.004, 0.0, -2.001], [6.003, 7.021, -2.001], [8.004, 5.714, -2.001], [6.003, 1.308, -2.001], [4.002, 0.0, -2.001], [2.001, 7.021, -2.001], [4.002, 5.714, -2.001], [2.001, 1.308, -2.001], [8.004, 10.119, 0.0], [6.003, 8.57, 0.0], [8.004, 4.406, 0.0], [6.003, 2.857, 0.0], [4.002, 10.119, 0.0], [2.001, 8.57, 0.0], [4.002, 4.406, 0.0], [2.001, 2.857, 0.0], [8.004, 0.0, 2.001], [6.003, 7.021, 2.001], [8.004, 5.714, 2.001], [6.003, 1.308, 2.001], [4.002, 0.0, 2.001], [2.001, 7.021, 2.001], [4.002, 5.714, 2.001], [2.001, 1.308, 2.001], [8.004, 10.119, 4.002], [6.003, 8.57, 4.002], [8.004, 4.406, 4.002], [6.003, 2.857, 4.002], [4.002, 10.119, 4.002], [2.001, 8.57, 4.002], [4.002, 4.406, 4.002], [2.001, 2.857, 4.002], [8.004, 0.0, 6.003], [6.003, 7.021, 6.003], [8.004, 5.714, 6.003], [6.003, 1.308, 6.003], [4.002, 0.0, 6.003], [2.001, 7.021, 6.003], [4.002, 5.714, 6.003], [2.001, 1.308, 6.003], [8.008, 10.091, 7.951], [4.006, 10.091, 7.951], [3.994, 4.376, 7.984], [7.996, 4.376, 7.985], [5.998, 2.847, 8.007], [1.996, 2.846, 8.007], [6.002, 8.553, 8.05], [2.0, 8.553, 8.05], [0.061, 11.395, 9.896], [4.062, 11.395, 9.896], [4.016, 5.679, 9.956], [8.019, 5.679, 9.956], [6.009, 7.004, 10.045], [2.007, 7.005, 10.045], [6.058, 1.335, 10.067], [2.056, 1.335, 10.068], [0.028, 10.046, 11.896], [4.03, 10.046, 11.896], [4.083, 4.752, 12.127], [0.081, 4.751, 12.128], [6.084, 3.146, 12.388], [2.082, 3.147, 12.389], [5.142, 7.699, 12.367], [1.14, 7.698, 12.367], [6.059, 11.594, 12.384], [2.057, 11.595, 12.384], [0.186, 9.774, 14.581], [4.187, 9.774, 14.581], [4.227, 5.826, 14.602], [0.226, 5.826, 14.603], [0.202, 2.109, 14.683], [4.204, 2.108, 14.682], [6.316, 7.789, 15.074], [2.314, 7.79, 15.075], [2.18, 11.643, 15.101], [6.183, 11.642, 15.1], [6.216, 3.983, 15.274], [2.216, 3.983, 15.275], [0.356, 7.804, 16.899], [4.358, 7.804, 16.897], [4.357, 11.593, 16.986], [0.356, 11.592, 16.987], [4.338, 3.987, 17.03], [0.337, 3.987, 17.032], [2.354, 9.716, 17.399], [6.355, 9.717, 17.398], [2.341, 5.919, 17.455], [6.344, 5.918, 17.451], [6.349, 2.042, 17.448], [2.346, 2.043, 17.45], [0.435, 3.99, 19.761], [0.435, 11.598, 19.727], [0.43, 7.785, 19.708], [4.437, 3.988, 19.758], [4.436, 11.597, 19.726], [4.432, 7.787, 19.705], [6.433, 2.078, 20.189], [6.431, 9.683, 20.166], [6.423, 5.904, 20.188], [2.432, 2.08, 20.193], [2.428, 9.683, 20.167], [2.425, 5.902, 20.193], [0.544, 2.08, 22.045], [0.55, 9.68, 22.029], [0.552, 5.891, 22.063], [4.544, 2.078, 22.04], [4.552, 9.684, 22.029], [4.552, 5.891, 22.057], [6.54, 11.589, 22.483], [6.541, 7.789, 22.517], [6.54, 3.99, 22.511], [2.536, 11.59, 22.486], [2.54, 7.789, 22.522], [2.534, 3.991, 22.525], [0.662, 2.096, 24.79], [0.656, 9.66, 24.794], [0.658, 5.888, 24.839], [4.655, 2.087, 24.784], [4.662, 9.661, 24.798], [4.66, 5.899, 24.83], [6.646, 11.594, 25.189], [6.644, 7.768, 25.277], [6.635, 4.001, 25.246], [2.642, 11.591, 25.198], [2.636, 7.768, 25.274], [2.652, 4.0, 25.28]]}}], "notes_on_the_results": {"notes": ["in cells 1 and 2 the two interfaces together are rich in the semiconductor's anions, as the search could choose among a face's endings and add atoms; a real contact with fewer to draw on could have another barrier", "in 1 of its 3 cells the two crystals have mixed, so the interface isn't abrupt: the barrier there is that of the mixed layer found, and not of the contact's own crystal and face, and the interface energy includes the heat of that reaction, as far as this thin cell and short search let it go", "the search could add or remove atoms at the chemical potentials given, as if from a reservoir, and the interface energy includes what that gained; had the two crystals been their only source, with pure elements left over or the alloy's proportions shifted, the same cells would give 0.60 J/m², or less if those elements reacted in turn"]}, "run_times": ["structure search with the learned potential PET-MAD, 5 runs (79 to 192 atoms): 344 to 1,389 s each on 16 vCPUs (AMD EPYC, Intel Xeon).", "r²SCAN relaxation in our DFT code, 3 runs (79 to 192 atoms): 79 to 288 s each on 16 vCPUs (AMD EPYC, Intel Xeon).", "r²SCAN single point in our DFT code (79 atoms): 207 s on 16 vCPUs (Intel Xeon).", "r²SCAN single point in our DFT code (160 atoms): 169 s on 16 vCPUs (Intel Xeon).", "r²SCAN single point in our DFT code (192 atoms): 173 s on 60 vCPUs (Intel Xeon)."]}